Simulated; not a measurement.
{"series": "addition to dangling bonds, as the cover of the other sites changes (reaction: SiH₂(g) → SiH₂*; crystal: Si; face: (001)-2×1; at the two atoms of one dimer (bare Si and bare Si))", "what_changes": "the cover of the other sites", "about": "These values are gathered from the members' own records, and the series may have further members that aren't given here. A pair of members is compared in the methods that have both. The methods disagree on it if two put it in opposite orders, each by more than any stated margin, and it's otherwise too close to tell if one is within that margin. Signs are counted likewise. A percentage is null where the mean size is within the margin. Agreement between methods doesn't show that they're right.", "quantities": [{"quantity": "the largest rise on the whole way from the reactants to the products, any desorption included, in eV", "methods_and_checks": [{"for": ["Cl", "H"], "about": "Plane-wave PAW DFT on slabs in the DFT code, with no zero-point terms. A learned potential proposed the structures, r²SCAN+rVV10 converged them, and any other method is a single point on those. This sort of step missed our check against measurements. Against the measured activation energy of acetylene's sticking on Si(001), with zero-point terms added and the lowest of our mechanisms, r²SCAN+rVV10 was 0.50 eV too low (311% of its size). On the same structures the error was 0.48 eV (302%) in HSE06-D3(BJ), 0.41 eV (255%) in rev-vdW-DF2, 0.01 eV (6%) in RPBE. An apparent activation energy of sticking is only a rough measure of the saddle's energy from the gas. RPBE has no dispersion term, so can put a state that dispersion binds, as it does a large adsorbed molecule, far too high. The methods' agreement is therefore also counted without it. A value “on a cluster” is a hybrid's on the slab, corrected to the named method on a cluster that is cut from it, and so isn't independent of that hybrid's."}, {"for": ["none"], "about": "Plane-wave PAW DFT on slabs in the DFT code, with no zero-point terms. A learned potential proposed the structures, r²SCAN+rVV10 converged them, and any other method is a single point on those. This sort of step missed our check against measurements. Against the measured activation energy of acetylene's sticking on Si(001), with zero-point terms added and the lowest of our mechanisms, r²SCAN+rVV10 was 0.50 eV too low (311% of its size). On the same structures the error was 0.48 eV (302%) in HSE06-D3(BJ), 0.41 eV (255%) in rev-vdW-DF2, 0.01 eV (6%) in RPBE. An apparent activation energy of sticking is only a rough measure of the saddle's energy from the gas. RPBE has no dispersion term, so can put a state that dispersion binds, as it does a large adsorbed molecule, far too high. The methods' agreement is therefore also counted without it."}], "members": [{"member": "Cl", "note": "No saddle was found. Its own record lists a doubt.", "r²SCAN+rVV10": 0.0}, {"member": "H", "note": "No saddle was found. Its own record lists a doubt.", "r²SCAN+rVV10": 0.0}, {"member": "none", "note": "No saddle was found. Its own record lists a doubt.", "r²SCAN+rVV10": 0.0}]}, {"quantity": "the reaction energy, in eV", "methods_and_checks": [{"for": ["Cl", "H"], "about": "Plane-wave PAW DFT on slabs in the DFT code, with no zero-point terms. A learned potential proposed the structures, r²SCAN+rVV10 converged them, and any other method is a single point on those. This sort of step missed our check against measurements. Against the measured activation energy of acetylene's sticking on Si(001), with zero-point terms added and the lowest of our mechanisms, r²SCAN+rVV10 was 0.50 eV too low (311% of its size). On the same structures the error was 0.48 eV (302%) in HSE06-D3(BJ), 0.41 eV (255%) in rev-vdW-DF2, 0.01 eV (6%) in RPBE. An apparent activation energy of sticking is only a rough measure of the saddle's energy from the gas. RPBE has no dispersion term, so can put a state that dispersion binds, as it does a large adsorbed molecule, far too high. The methods' agreement is therefore also counted without it. A value “on a cluster” is a hybrid's on the slab, corrected to the named method on a cluster that is cut from it, and so isn't independent of that hybrid's."}, {"for": ["none"], "about": "Plane-wave PAW DFT on slabs in the DFT code, with no zero-point terms. A learned potential proposed the structures, r²SCAN+rVV10 converged them, and any other method is a single point on those. This sort of step missed our check against measurements. Against the measured activation energy of acetylene's sticking on Si(001), with zero-point terms added and the lowest of our mechanisms, r²SCAN+rVV10 was 0.50 eV too low (311% of its size). On the same structures the error was 0.48 eV (302%) in HSE06-D3(BJ), 0.41 eV (255%) in rev-vdW-DF2, 0.01 eV (6%) in RPBE. An apparent activation energy of sticking is only a rough measure of the saddle's energy from the gas. RPBE has no dispersion term, so can put a state that dispersion binds, as it does a large adsorbed molecule, far too high. The methods' agreement is therefore also counted without it."}], "members": [{"member": "Cl", "note": "Its own record lists a doubt.", "r²SCAN+rVV10": -3.95, "CCSD(T) on a cluster": -3.64, "HSE06-D3(BJ)": -3.91, "rev-vdW-DF2": -3.52, "RPBE": -3.11, "ωB97M-V on a cluster": -3.57}, {"member": "H", "note": "Its own record lists a doubt.", "r²SCAN+rVV10": -3.85, "CCSD(T) on a cluster": -3.52, "HSE06-D3(BJ)": -3.81, "rev-vdW-DF2": -3.43, "RPBE": -3.12, "ωB97M-V on a cluster": -3.47}, {"member": "none", "note": "Its own record lists a doubt.", "r²SCAN+rVV10": -3.72, "HSE06-D3(BJ)": -3.66, "rev-vdW-DF2": -3.29, "RPBE": -2.97}], "agreement": {"margin": 0.03, "all methods but CCSD(T) on a cluster and RPBE and ωB97M-V on a cluster": {"on_each_member's_sign": {"agree": 3, "disagree": 0}, "on_each_pair's_order": {"agree": 3, "disagree": 0}}, "all methods": {"on_each_member's_sign": {"agree": 3, "disagree": 0}, "on_each_pair's_order": {"agree": 2, "disagree": 0, "too_close_to_tell": 1}}, "HSE06-D3(BJ) against r²SCAN+rVV10": {"on_each_member's_sign": {"agree": 3, "disagree": 0}, "on_each_pair's_order": {"agree": 3, "disagree": 0}, "mean_difference": 0.0467, "mean_absolute_difference_as_percent_of_the_mean_size": 1.2, "mean_absolute_difference_in_changes_between_members_as_percent_of_their_mean_size": 8.7}, "rev-vdW-DF2 against r²SCAN+rVV10": {"on_each_member's_sign": {"agree": 3, "disagree": 0}, "on_each_pair's_order": {"agree": 3, "disagree": 0}, "mean_difference": 0.427, "mean_absolute_difference_as_percent_of_the_mean_size": 11.1, "mean_absolute_difference_in_changes_between_members_as_percent_of_their_mean_size": 4.3}, "RPBE against r²SCAN+rVV10": {"on_each_member's_sign": {"agree": 3, "disagree": 0}, "on_each_pair's_order": {"agree": 2, "disagree": 0, "too_close_to_tell": 1}, "mean_difference": 0.773, "mean_absolute_difference_as_percent_of_the_mean_size": 20.1, "mean_absolute_difference_in_changes_between_members_as_percent_of_their_mean_size": 47.8}, "CCSD(T) on a cluster against r²SCAN+rVV10": {"on_each_member's_sign": {"agree": 2, "disagree": 0}, "on_each_pair's_order": {"agree": 1, "disagree": 0}, "mean_difference": 0.32, "mean_absolute_difference_as_percent_of_the_mean_size": 8.2, "mean_absolute_difference_in_changes_between_members_as_percent_of_their_mean_size": 20.0}, "ωB97M-V on a cluster against r²SCAN+rVV10": {"on_each_member's_sign": {"agree": 2, "disagree": 0}, "on_each_pair's_order": {"agree": 1, "disagree": 0}, "mean_difference": 0.38, "mean_absolute_difference_as_percent_of_the_mean_size": 9.7, "mean_absolute_difference_in_changes_between_members_as_percent_of_their_mean_size": 0.0}}}]}